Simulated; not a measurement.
{"formula": "CuInSe2", "space_group": "I-42d", "property": "a calculation that gave no result", "of": {"calculation": "the Boltzmann equation for a metal", "settings": {"spin-orbit": false, "functional": "r2SCAN"}}, "method": {"name": "An attempt at harmonic phonons and their coupling to the electrons by linear response in r²SCAN, without spin–orbit coupling, and then at the Boltzmann equation", "program": "dft"}, "notes": ["The remaining notes are on the crystal's structure and ground state.", "r²SCAN puts Cu's and Ag's filled d levels too high, so such a compound's gap is typically 0.6 to 1.1 eV too narrow, and can close."], "structure": {"cell": {"a": 5.803, "c": 11.672}, "sites": [["Cu", "4a", 0, 0, 0], ["In", "4b", 0, 0, 0.5], ["Se", "8d", 0.2203, 0.25, 0.125]], "relaxed_in": "r²SCAN", "starting_structure": "a measured one from the Crystallography Open Database"}, "ground_state": {"method": "r²SCAN", "program": "dft", "energy_above_hull_meV_per_atom": 0, "magnetic_order": "none"}, "notes_on_the_results": {"notes": ["No value is given. The calculation couldn't be completed."]}, "run_times": {"this_calculation": ["r²SCAN single point, 2 runs (8 atoms): 12 s (75 k-points) and 34 s (432 k-points) on 4 vCPUs (Intel Xeon).", "r²SCAN relaxation (8 atoms, 200 k-points, 2 steps): 35 s on 4 vCPUs (Intel Xeon).", "r²SCAN DFPT electron–phonon coupling with its ground state, Boltzmann resistivity and Eliashberg equations, stopped early after an imaginary phonon (8 atoms, 243 k-points, 9-point q-mesh): 33 min on 60 vCPUs (AMD EPYC).", "r²SCAN DFPT electron–phonon coupling with its ground state, Boltzmann resistivity and Eliashberg equations, stopped by an error (8 atoms, 128 k-points, 16-point q-mesh): 51 min on 60 vCPUs (AMD EPYC).", "Together these used 84 vCPU-hours."]}}